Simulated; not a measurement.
{"formula": "La8Ir2Pt3", "space_group": "C2/m", "property": "electric field gradients and quadrupole couplings", "method": {"name": "r²SCAN", "program": "dft", "known_error": "These runs use's own PAW data, which differ from the ground state's."}, "notes": ["The gradients are for atoms at rest. Vzz is the tensor's principal value of largest size. A coupling is the size of eQVzz/h, for the isotope's tabulated quadrupole moment Q (Stone, IAEA, INDC(NDS)-0833, 2021). A site's number counts its element's sites in the structure's order.", "Spin–orbit coupling is left out, which can move the gradients at and beside Ir and Pt. In our tests it moved some heavy elements' by next to nothing, and Bi's in Bi₂Se₃ by over half."], "caution": "Some of these results are doubtful; see the notes after them.", "structure": {"cell": {"a": 14.79, "b": 8.56, "c": 7.145, "beta": 109.91}, "sites": [["La", "4i", 0.1214, 0, 0.7404], ["La", "4i", 0.3731, 0, 0.2807], ["La", "8j", 0.1312, 0.2374, 0.2687], ["Ir", "4i", 0.2539, 0, 0.5154], ["Pt", "2a", 0, 0, 0], ["Pt", "4h", 0, 0.2521, 0.5]], "relaxed_in": "r²SCAN", "starting_structure": "a calculated one from the Alexandria database"}, "values": {"sites": {"La1": {"Vzz_1e21_V_per_m2": -5.37, "asymmetry": 0.49, "isotope": "139La", "quadrupole_coupling_size_MHz": 26.7, "highest_NQR_line_MHz": 5.59}, "La2": {"Vzz_1e21_V_per_m2": 3.1, "asymmetry": 0.2, "isotope": "139La", "quadrupole_coupling_size_MHz": 15.4, "highest_NQR_line_MHz": 3.3}, "La3": {"Vzz_1e21_V_per_m2": -5.97, "asymmetry": 0.54, "isotope": "139La", "quadrupole_coupling_size_MHz": 29.8, "highest_NQR_line_MHz": 6.19}, "Ir": {"Vzz_1e21_V_per_m2": 5.13, "asymmetry": 0.95, "Vzz_axis": "towards a neighbouring La", "isotope": "191Ir", "quadrupole_coupling_size_MHz": 101, "highest_NQR_line_MHz": 57.7}, "Pt1": {"Vzz_1e21_V_per_m2": 5.95, "asymmetry": 0.31}, "Pt2": {"Vzz_1e21_V_per_m2": 1.76, "asymmetry": 0.9}}}, "ground_state": {"method": "r²SCAN", "program": "dft", "energy_above_hull_meV_per_atom": 29, "magnetic_order": "none"}, "notes_on_the_results": {"notes": ["By Löwdin's projections in the DFT code, Ir's d orbitals hold 8.13 electrons, and dxy + dx²−y² − (dxz + dyz)/2 − dz² is +0.04, with z along the axis of Vzz. These counts move charge from anions to cations, so they compare only between sites with like neighbours, and to about 0.03 electron. A positive imbalance makes Vzz more positive, but uneven p orbitals, which aren't counted, often outweigh it.", "The gradient at Pt1 and Pt2 is what is left of large parts that cancel.", "The gradient at Ir is less sure than the known error says.", "At La1, La2, La3, Pt1 and Pt2, a coarser mesh of k-points may change the gradient by up to a quarter, or by 0.04 × 10²¹ V/m² where it is small.", "We haven't compared a gradient at Pt1 and Pt2 with measurement, so the known error doesn't cover it.", "Where the asymmetry is near 1, Vzz's sign and axis say little."]}, "run_times": {"this_property": ["r²SCAN single point with electric field gradients (13 atoms, 480 k-points): 83 s on 16 vCPUs (Intel Xeon).", "r²SCAN single point with electric field gradients on a coarser k-mesh as a check (13 atoms, 216 k-points): 44 s on 4 vCPUs (AMD EPYC).", "r²SCAN single point (13 atoms, 216 k-points): 35 s on 16 vCPUs (AMD EPYC).", "Together these used 34 vCPU-minutes."]}}